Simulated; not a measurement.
{"step": "RuCp2* + H* → Ru(Cp)* + CpH*", "covered_by": "H*, 20 in the cell, or 11.8 a nm²", "abbreviations": {"CpH": "cyclopentadiene, C5H6", "Cp": "cyclopentadienyl, C5H5"}, "face": "Ru(10-15)", "about": "Part of a network of reactions for the thermal atomic layer deposition of Ru on itself. The slab was cut from the crystal at rev-vdW-DF2's lattice (a = 2.711, c = 4.276 Å), and is 7.2 Å thick, with its lowest 50% of atoms held. It has narrow (0001) terraces, between steps of both close-packed sorts. In rev-vdW-DF2's tests of this slab with Cl, CO and an adatom, a finer k-mesh than the energies' moved an energy of adsorption by up to 0.01 eV (0.6%), a wider cell (where the site was the same) by 0.01 eV (0.6%), and more held layers by 0.13 eV (7.0%), where the percentages are of those energies' mean size.", "method": "Plane-wave PAW DFT in our DFT code. rev-vdW-DF2 made the structures and vibrations, from starts that learned potentials proposed, and r²SCAN+rVV10, optB88-vdW and RPBE are single points on those structures. optB88-vdW is close kin to rev-vdW-DF2, so their agreement shows little. RPBE has no dispersion, so it binds large fragments too weakly, to the slab and to each other. A star marks what is adsorbed. Energies are electronic, with no zero-point energy unless they say so. PET-MAD ran with D3 dispersion. The slab is Ru100, with its lowest 50 atoms held, in a cell of 1.69 nm² by 25 Å, with a dipole correction. Its k-mesh is 2×2 shifted for structures and 2×2 shifted for energies, which are extrapolated from a Gaussian smearing of 0.2 eV. Each energy had a search for lower electronic states. rev-vdW-DF2's also tested for a magnet, and the other methods have spin only where it found one. In a bond or a structure the slab's atoms are marked (s) and the layer's (l), and z is from the slab's highest atom under the layer alone. Atoms count as bonded within 1.22 times the sum of their covalent radii plus 0.1 Å, and hollows of different stacking aren't told apart. Wavenumbers are with the slab held still, so by the reduced mass the stretch of a bond to one of its atoms is too low, by up to about half where that atom is much the lighter. The layer is held still too, so the stretch of a heavy atom's bond to one of its light atoms can be several times too low. The layer's copies are spectators, and whatever the equation names is added to them. Every structure has that same count, which stay whole on the slab but are arranged anew, and its energy is taken against the layer alone, as its own search arranged it, which needn't be the lowest way. What is added can squeeze the spectators into the rest of a small cell, which can cost more than on a wide face at this coverage. Only a metal atom that is added, bare or in a complex, may bond to spectators, and not if one of its ligands is their like. Any other bond to one counts as another species, and so as another step. Whether such a layer would form, or last at a process's temperature, isn't tested here. Each reactant and product is at its lowest found, in a cell of its own with the whole layer. But RuCp2* was sought by landing the free molecule, so a lower form may lie behind a barrier. A path may pass through such a form, and the values still count from the given one.", "the_layer_alone_in_rev-vdW-DF2": {"copies_by_their_bonds": {"H to 3 Ru": 10, "H to 2 Ru": 10}}, "search": "The learned potential PET-MAD began 32 scans, tried tops in 80 further arrangements of the spectators, and refined the lowest. Another search began from a low pose of RuCp2* that DFT had relaxed. DFT tried only the lowest few paths, and a lower one may exist. Moves between sites, of the spectators too, are taken to be faster than the step.", "known_errors": ["Against 15 barriers of small molecules on Ru, Rh, Ir and NiAl, derived from measurements (three are those of functionals that match molecular beams, one of them RPBE), the mean absolute error was 0.41 eV (46% of the mean size) in rev-vdW-DF2, 0.50 (55%) in r²SCAN+rVV10, 0.35 (39%) in optB88-vdW and 0.16 (18%) in RPBE. On average rev-vdW-DF2 put the 7 from the gas 0.56 eV (77%) too low, the 5 splittings on the surface 0.29 eV (31%) too low and the 3 recombinations 0.28 eV (22%) too high. In rev-vdW-DF2, 29 differences between them of over 0.2 eV (0.87 on average) were 58% off, and 86% had the right sign. So rev-vdW-DF2 missed our pass mark (0.2 eV and 25%, with differences under 50% off and 85% right in sign). RPBE met it. Trends between faces are barely tested. No measured case had a halogen, a precursor or a large ligand, or was on Mo or a silicide.", "In all 26 whole reactions that were checked against tabulated enthalpies (of metal halides, carbonyls and RuO₄), all four methods put the way from the gaseous precursor to the film too far uphill, by a mean 1.6 to 1.9 eV a molecule (47% to 57% of the mean size). Their spread doesn't show this error, and how it's shared among the steps is unknown.", "That check is of clean faces. Among spectators only two values were checked, water's binding among O on Ru and CO's barrier to burning among O on Rh (with 0.44 of a layer, against the measured 0.5), and the mean absolute error was 0.18 eV (20% of the mean size) in rev-vdW-DF2, 0.33 (37%) in r²SCAN+rVV10, 0.18 (21%) in optB88-vdW and 0.27 (30%) in RPBE. These are too few for a pass.", "A lower arrangement may exist. A fragment that is no step's reactant has seldom had such a start.", "Of 161 random states and tops on covered faces, a search twice as long from another seed found one lower by over 0.1 eV for 29 (18%), by 1.12 eV at most, and only a higher one for 25. It found one for 1 of the 2 that had none.", "In 14 random cases with no spin in the narrower cells, VASP's r²SCAN+rVV10 gave the saddles' heights over their two ends within 0.008 eV of this program's on average (1.0% of their mean size), and 0.04 eV at worst."], "outcome": "The top is a saddle that was converged on DFT's forces, with a negative curvature along its mode. DFT relaxations from its two sides gave the structures before and after it. Those could stop at 0.05 eV/Å, so either may be a shelf and no true minimum. It's the highest point of a path of several stages, not all of which DFT followed.", "top_above_the_reactants_eV": {"covered": {"rev-vdW-DF2": 1.7, "r²SCAN+rVV10": 1.84, "optB88-vdW": 1.58, "RPBE": 1.78, "range": "0.26 eV, 15% of their mean size (0.26 eV without RPBE)"}}, "rates": {"about": "By transition-state theory, at kT/h over the highest in free energy of the top and the two sides, with no tunnelling, diffusion or count of equivalent paths. Where two fragments meet, a constant is per site, and is to be multiplied by both coverages. The adsorbate's atoms vibrate harmonically on a rigid slab, with imaginary modes and those under 50 cm⁻¹ raised to that, which understates the entropy of what is loosely bound. They leave out the layer's own vibrations and the entropy of its arrangements. The products apart have no energy here, so no rise to them is counted.", "°C": [200, 300, 400], "forward": {"rev-vdW-DF2_zero_point_change_to_the_top_eV": -0.09, "rev-vdW-DF2_prefactor_over_the_top_at_300_°C_per_s": "3.4e+13", "log10_rate_constant_per_s": {"rev-vdW-DF2": [-3.7, -0.6, 1.6], "r²SCAN+rVV10": [-5.2, -1.8, 0.5], "optB88-vdW": [-2.4, 0.5, 2.5], "RPBE": [-4.6, -1.3, 1.0], "range": [2.8, 2.3, 2.0], "range_without_RPBE": [2.8, 2.3, 2.0]}}}, "in_rev-vdW-DF2": {"apart": {"RuCp2*": "Ru to 5 Ru; C to 1 Ru (×6); C to 2 Ru", "H*": "H to 2 Ru"}, "along_the_path": {"before": {"eV_against_the_top_on_the_structures_mesh": -0.5, "parting_Ru1–C14_Å": 2.13, "forming_C20–H22_Å": 2.38, "bonded": "Ru to 5 Ru; C to 2 Ru (×2); H to 1 Ru; C to 1 Ru (×3); H to 3 Ru"}, "top": {"eV_against_the_top_on_the_structures_mesh": 0.0, "parting_Ru1–C14_Å": 2.16, "forming_C20–H22_Å": 1.55, "bonded": "Ru to 5 Ru; C to 2 Ru; H to 1 Ru; C to 1 Ru (×4); H to 2 Ru"}, "after": {"eV_against_the_top_on_the_structures_mesh": -0.49, "parting_Ru1–C14_Å": 2.12, "forming_C20–H22_Å": 1.11, "bonded": "Ru to 5 Ru; C to 2 Ru; H to 1 Ru; C to 1 Ru (×4)"}}, "at_the_top": {"bonds_to_the_slab_Å": {"Ru1–Ru(s)": [2.58, 2.63, 2.63, 2.65, 2.72], "C2–Ru(s)": [2.16, 2.37], "H3–Ru(s)": [1.99], "C10–Ru(s)": [2.51], "C12–Ru(s)": [2.19], "C16–Ru(s)": [2.43], "C18–Ru(s)": [2.15], "H22–Ru(s)": [1.74, 1.98]}, "own_bonds_Å": {"Ru1–C4": 2.25, "C2–C4": 1.48, "Ru1–C6": 2.32, "C4–C6": 1.43, "C6–C8": 1.44, "C2–C10": 1.46, "C8–C10": 1.39, "Ru1–C14": 2.16, "C12–C14": 1.49, "Ru1–C16": 2.35, "C14–C16": 1.47, "C16–C18": 1.49, "C12–C20": 1.48, "C18–C20": 1.48}, "bader_charge_e": -0.45, "bader_charges_e": {"Ru1": 0.3, "C2": -0.22, "C4": -0.11, "C6": -0.12, "C8": -0.03, "C10": -0.09, "C12": -0.12, "C14": -0.11, "C16": -0.17, "C18": -0.13, "C20": -0.08}, "work_function_eV": {"the_layer_alone": 5.53, "with_it": 4.52}, "wavenumbers_cm-1": "889i 75 90 96 134 142 151 163 173 199 200 235 253 292 308 350 524 536 544 552 679 698 719 726 736 753 765 776 790 833 838 863 867 892 899 930 934 950 960 1010 1017 1044 1058 1063 1074 1175 1205 1209 1225 1247 1279 1292 1319 1362 1413 1560 2563 2939 2973 2989 3030 3077 3090 3100 3112 3134", "to_the_nearest_spectators_Å": ["H3–H(l) 1.95", "H22–H(l) 2.20", "H13–H(l) 2.32"]}}, "notes": ["RuCp2* is bound differently on the clean face (Ru to 5 Ru; C to 1 Ru (×6)), so the two faces' values are of unlike states.", "Some of the clean face's values are from a cell of another width.", "The clean face's top is no saddle.", "The two faces' tops are bound in unlike ways, so their difference includes a change of path."], "doubts": ["Some of these results are doubtful; see the notes after them."], "notes_on_the_results": {"doubts": ["RuCp2* has a ring that lies on the surface, and holds its Ru by only one carbon, so it's well on the way to splitting.", "In rev-vdW-DF2 1 of 2 starts of RuCp2* on the clean face didn't stay as they were. The lowest of those became Ru(Cp)* + (Cp)*, 1.53 eV below the given state, which may be short-lived.", "Past the top the new bond has formed, but the products are still joined. DFT didn't follow the rest of the way, so the barrier may be too low."]}, "run_times": ["a search for a fragment's layers with the learned potential PET-MAD (140 atoms): 1,670 s on 16 vCPUs (AMD EPYC).", "anneals by molecular dynamics, and relaxations with a learned potential, and not DFT (120 atoms): 63 s on one shared H100.", "relaxations with a learned potential, and not DFT (120 atoms): 1 s on one shared H100.", "rev-vdW-DF2 relaxation of a slab in our DFT code, 4 runs (120 atoms): 158 to 213 s each on 16 vCPUs (AMD EPYC).", "rev-vdW-DF2 single point on a slab in our DFT code, with a search for lower electronic states, 4 runs (120 to 142 atoms): 68 to 840 s each on 16 vCPUs (AMD EPYC).", "a search for a fragment's poses with the learned potential PET-MAD (121 atoms): 1,152 s on 16 vCPUs (AMD EPYC).", "a search for a step's saddles with the learned potential PET-MAD, 3 runs (122 to 142 atoms): 3,659 to 6,015 s each on 16 vCPUs (AMD EPYC, Intel Xeon).", "a search for a fragment's poses among spectators with the learned potential PET-MAD (141 atoms): 1,120 s on 16 vCPUs (AMD EPYC).", "rev-vdW-DF2 search for a saddle and its ends in our DFT code, with the learned potential PET-MAD choosing the steps, 2 runs (142 atoms): 2,294 to 11,708 s each on 16 vCPUs (AMD EPYC, Intel Xeon).", "r²SCAN+rVV10 single point on a slab in our DFT code, with a search for lower electronic states, 2 runs (120 to 142 atoms): 395 to 497 s each on 16 vCPUs (AMD EPYC, Intel Xeon).", "optB88-vdW single point on a slab in our DFT code, with a search for lower electronic states, 2 runs (120 to 142 atoms): 85 to 286 s each on 16 vCPUs (AMD EPYC, Intel Xeon).", "RPBE single point on a slab in our DFT code, with a search for lower electronic states, 2 runs (120 to 142 atoms): 63 to 86 s each on 16 vCPUs (AMD EPYC, Intel Xeon).", "rev-vdW-DF2 force constants of an adsorbate by finite differences in our DFT code, 4 runs (142 atoms): 1,037 to 2,087 s each on 16 vCPUs (AMD EPYC, Intel Xeon)."]}